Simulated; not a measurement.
{"formula": "BaSr3Ir", "space_group": "Cmc2_1", "property": "Mössbauer parameters", "of": {"nucleus": "193Ir"}, "method": {"name": "r²SCAN+rVV10", "program": "dft", "known_error": "These runs use the DFT code's usual PAW data, as the ground state did."}, "notes": ["The hyperfine field rests on the calculated magnetic order, leaves out its orbital and dipolar parts, which can be as large, and isn't given as a value. It has hardly been tested at this nucleus, and may be several times off.", "Spin–orbit coupling is left out, which can move the gradients at and beside Ir. In our tests it moved some heavy elements' by next to nothing, and Bi's in Bi₂Se₃ by over half.", "The gradients are those of the magnetic state, whose order, uneven filling of the orbitals or slight distortion can give a site a gradient or an asymmetry that the structure's symmetry forbids."], "caution": "The crystal's structure or ground state is in some doubt; see the notes after the results.", "structure": {"cell": {"a": 8.526, "b": 15.024, "c": 7.113}, "sites": [["Ba", "4a", 0, 0.0872, 0], ["Sr", "4a", 0, 0.4101, 0.4315], ["Sr", "8b", 0.2462, 0.3248, 0.9637], ["Ir", "4a", 0, 0.244, 0.2102]], "relaxed_in": "r²SCAN+rVV10", "starting_structure": "a calculated one from the Open Quantum Materials Database"}, "values": {"sites": {"Ir": {"isomer_shift_mm_per_s": 2.96, "quadrupole_splitting_mm_per_s": 1.88, "Vzz_1e21_V_per_m2": 12.1, "asymmetry": 0.2, "Vzz_axis": "along its bonds to Ba and Sr", "contact_hyperfine_field_T": null}}}, "ground_state": {"method": "r²SCAN+rVV10", "program": "dft", "energy_above_hull_meV_per_atom": 14, "magnetic_order": "ferromagnetic", "kind_of_order_is_decided_in_this_method": false}, "notes_on_the_results": {"notes": ["The parameters are for atoms at rest. Velocities are for the γ ray of 73 keV. The splitting has the sign of eQVzz, for the ground level's tabulated quadrupole moment Q of +751 mb (Stone, IAEA, INDC(NDS)-0833, 2021).", "At Ir the calculation gives a contact hyperfine field of +13.0 T, counted as positive along the crystal's net spin moment.", "The isomer shift is against Ir metal, from the density at the nucleus by a straight line that is fitted to the measured shifts of 7 sites. So few sites make the known error itself unsure, and five of them are complex ions, which we calculated in salts of our own choice.", "The remaining notes are on the crystal's structure and ground state.", "The magnetic order is undecided, since no order with opposed spins was tried. DFT often gives a metal weak moments that the real one lacks, so this one's may not be real."]}, "run_times": {"this_property": ["r²SCAN+rVV10 single point with electric field gradients (10 atoms, 864 k-points, spin-polarised): 5.2 min on 16 vCPUs (Intel Xeon).", "r²SCAN+rVV10 single point with electric field gradients on a coarser k-mesh as a check (10 atoms, 420 k-points, spin-polarised): 2.6 min on 16 vCPUs (Intel Xeon).", "Together these used 2.1 vCPU-hours."]}}